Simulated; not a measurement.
{"formula": "Ba3Fe2ZrO8", "space_group": "P-3m1", "property": "phonon spectrum", "method": {"name": "harmonic phonons by finite displacements in r²SCAN+U", "program": "Our DFT code for the forces and phonopy 4.13 for the interpolation, with our own scripts for the force constants and sums", "known_error": "In our tests of r²SCAN, 11 of 136 crystals with a measured structure had an imaginary mode, and in 7 crystals whose lowest mode was at 20i to 73i cm⁻¹, VASP's lay within 9 cm⁻¹ of it."}, "notes": ["The force constants are from frozen waves at 4 distinct wavevectors, on a superlattice that is at least 11 Å across.", "The LO–TO splitting is from Born charges and ε∞ found by perturbation theory in our DFT code with PBEsol+U, on the crystal as relaxed in PBEsol+U, with a U of 3.5 eV on Fe, so the longitudinal modes and the highest frequency are less sure than the rest.", "The optical frequencies at Γ are without the shift of the longitudinal modes.", "The zone's boundary is listed only where a wave doubles the cell.", "The dispersion's lines are in the reciprocal axes of the conventional cell, and run from Γ up to the wave that doubles the primitive cell. A point with * is interpolated, which is least sure for the lowest branches, and can make a real mode imaginary. At ζ = 0 the longitudinal modes have their shift for that direction.", "A negative frequency is an imaginary one.", "The remaining notes are on the crystal's structure and ground state.", "In our tests on oxides, the gap in r²SCAN with a U missed measured ones by 0.5 eV on average, and was about as often too wide as too narrow.", "r²SCAN+U can choose the wrong magnetic order, or give one to a crystal that really has none."], "caution": "Some of these results are doubtful; see the notes after them.", "values": {"has_imaginary_modes": true, "most_imaginary_frequency_cm-1": -106, "most_imaginary_at": "Γ", "highest_frequency_cm-1": 821, "optical_frequencies_at_gamma_cm-1": [-106, -106, 77, 81, 81, 81, 81, 98, 100, 101, 101, 125, 125, 146, 160, 160, 168, 232, 232, 257, 273, 273, 280, 280, 284, 299, 299, 317, 330, 330, 377, 551, 551, 582, 582, 654, 723, 772, 792], "highest_longitudinal_frequency_at_gamma_cm-1": 812, "frequencies_at_zone_boundary_cm-1": {"A": [-104, -104, 39, 39, 71, 71, 90, 90, 97, 101, 110, 110, 118, 123, 123, 126, 140, 156, 156, 168, 235, 235, 246, 268, 268, 273, 273, 274, 307, 307, 328, 328, 349, 408, 551, 551, 582, 582, 706, 761, 789, 821], "M": [-92, -68, -45, 64, 72, 84, 85, 88, 88, 94, 107, 115, 122, 147, 150, 158, 181, 193, 193, 206, 212, 232, 238, 238, 255, 267, 273, 298, 298, 322, 328, 357, 372, 391, 548, 574, 585, 667, 676, 750, 752, 779], "L": [-80, -54, -45, 73, 75, 82, 85, 88, 94, 107, 109, 109, 125, 143, 158, 170, 189, 194, 200, 205, 211, 230, 236, 246, 260, 264, 264, 289, 310, 318, 318, 343, 370, 373, 548, 575, 585, 647, 667, 762, 776, 780]}, "dispersion_cm-1": {"(ζ, 0, 0)": {"ζ = 0": [-106, -80, 0, 0, 0, 77, 81, 81, 81, 84, 98, 100, 101, 101, 125, 146, 147, 160, 160, 168, 232, 242, 257, 273, 280, 280, 284, 299, 299, 317, 330, 330, 348, 377, 551, 582, 582, 654, 670, 723, 772, 792], "ζ = 1/4*": [-100, -30, 17, 20, 45, 63, 73, 95, 96, 96, 99, 110, 123, 130, 133, 144, 152, 168, 173, 197, 218, 237, 239, 254, 275, 278, 281, 299, 299, 314, 330, 352, 357, 384, 549, 577, 583, 660, 675, 730, 766, 787], "ζ = 1/2": [-92, -68, -45, 64, 72, 84, 85, 88, 88, 94, 107, 115, 122, 147, 150, 158, 181, 193, 193, 206, 212, 232, 238, 238, 255, 267, 273, 298, 298, 322, 328, 357, 372, 391, 548, 574, 585, 667, 676, 750, 752, 779]}, "(ζ, ζ, 0)": {"ζ = 0": [-106, -80, 0, 0, 0, 77, 81, 81, 81, 84, 98, 100, 101, 101, 125, 146, 147, 160, 160, 168, 232, 242, 257, 273, 280, 280, 284, 299, 299, 317, 330, 330, 348, 377, 551, 582, 582, 654, 670, 723, 772, 792], "ζ = 1/3*": [-100, -57, -57, 66, 84, 86, 86, 91, 91, 106, 112, 112, 145, 163, 163, 165, 166, 183, 183, 202, 202, 207, 243, 259, 259, 284, 284, 291, 302, 302, 323, 356, 384, 384, 563, 563, 578, 673, 673, 754, 754, 773], "ζ = 1/2": [-92, -68, -45, 64, 72, 84, 85, 88, 88, 94, 107, 115, 122, 147, 150, 158, 181, 193, 193, 206, 212, 232, 238, 238, 255, 267, 273, 298, 298, 322, 328, 357, 372, 391, 548, 574, 585, 667, 676, 750, 752, 779]}, "(0, 0, ζ)": {"ζ = 0": [-106, -106, 0, 0, 0, 81, 81, 81, 81, 94, 98, 100, 101, 101, 125, 125, 160, 160, 168, 173, 232, 232, 257, 273, 273, 280, 280, 289, 299, 299, 330, 330, 377, 393, 551, 551, 582, 582, 723, 731, 792, 812], "ζ = 1/4*": [-105, -105, 26, 26, 67, 74, 74, 87, 87, 101, 101, 105, 105, 109, 125, 125, 158, 158, 164, 168, 233, 233, 253, 270, 270, 277, 277, 281, 304, 304, 329, 329, 361, 403, 551, 551, 582, 582, 711, 749, 791, 817], "ζ = 1/2": [-104, -104, 39, 39, 71, 71, 90, 90, 97, 101, 110, 110, 118, 123, 123, 126, 140, 156, 156, 168, 235, 235, 246, 268, 268, 273, 273, 274, 307, 307, 328, 328, 349, 408, 551, 551, 582, 582, 706, 761, 789, 821]}}, "density_of_states": {"bin_width_cm-1": 50, "percent_of_modes": [2, 14, 14, 10, 9, 13, 7, 6, 0, 0, 1, 7, 1, 3, 1, 6, 0], "percent_imaginary": 6.4}, "mean_frequency_cm-1": null, "zero_point_energy_meV_per_atom": null, "vibrational_entropy_J_per_K_mol_atoms": null, "isochoric_heat_capacity_J_per_K_mol_atoms": null}, "structure": {"cell": {"a": 5.882, "c": 7.485}, "sites": [["Ba", "1a", 0, 0, 0], ["Ba", "2d", "1/3", "2/3", 0.341], ["Fe", "2d", "1/3", "2/3", 0.7795], ["Zr", "1b", 0, 0, 0.5], ["O", "2d", "1/3", "2/3", 0.0184], ["O", "6i", 0.1642, 0.8358, 0.6689]], "relaxed_in": "r²SCAN+U (U = 2.5 eV on Fe)", "starting_structure": "a calculated one from the Alexandria database"}, "ground_state": {"method": "r²SCAN+U", "program": "our DFT code", "energy_above_hull_meV_per_atom": 62, "magnetic_order": "antiferromagnetic"}, "notes_on_the_results": {"notes": ["There are imaginary modes at 4 of the 4 wavevectors that were calculated. The lowest calculated mode is 106i cm⁻¹ at Γ. It has 75% of its kinetic energy on O and 25% on Ba, and moves the atoms mostly perpendicular to c. O moves furthest. So the crystal would distort at 0 K, unless zero-point motion prevents it. Heat can make such a structure stable, which harmonic phonons can't show.", "The sums over the modes don't count as values, since they need every mode to be real. With every imaginary mode, which is 6.4% of all, taken as a real one of the same size, the sums over the zone give a mean frequency of 278 cm⁻¹, a zero-point energy of 51.7 meV per atom, and at 298 K an entropy of 27.6 and a heat capacity of 20.8 J/(K·mol of atoms). The lowest gap in the spectrum runs from 408 to 548 cm⁻¹.", "The forces are those of its calculated antiferromagnetic order at 0 K."]}, "run_times": {"this_property": ["Our DFT code, r²SCAN+U single point (14 atoms, 144 k-points, spin-polarised): 60 s on 4 vCPUs (Intel Xeon).", "Our DFT code, r²SCAN+U single point, 49 runs (spin-polarised): from 14 s (14 atoms, 144 k-points) to 2.4 min (28 atoms, 72 k-points) on 16 vCPUs, summing to 46 min.", "Our DFT code, PBEsol+U single point, 2 runs (14 atoms, spin-polarised): 17 s (48 k-points) and 42 s (240 k-points) on 4 vCPUs (Intel Xeon).", "Our DFT code, PBEsol+U relaxation (14 atoms, 48 k-points, spin-polarised, 5 steps): 28 s on 4 vCPUs (Intel Xeon).", "Our DFT code, PBEsol+U single point with band energies (14 atoms, 240 k-points, bands at 39 k-points, spin-polarised): 25 s on 16 vCPUs (AMD EPYC).", "Our DFT code, PBEsol+U single point with band energies (14 atoms, 240 k-points, bands at 18 k-points, spin-polarised): 92 s on 4 vCPUs (Intel Xeon).", "Our DFT code, PBEsol+U DFPT permittivity and Born charges with their ground state (14 atoms, 100 k-points, further k-points of its own for the field's response, spin-polarised): 78 s on 16 vCPUs (Intel Xeon).", "phonopy, phonon spectrum and thermal properties from given force constants (14 atoms): 3 s on 4 vCPUs (AMD EPYC).", "phonopy, phonon density of states from given force constants (14 atoms): 3 s on 4 vCPUs (AMD EPYC).", "phonopy, phonon dispersion from given force constants (14 atoms): 2 s on 4 vCPUs (AMD EPYC).", "Together these used 13 vCPU-hours."]}}